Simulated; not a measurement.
{"formula": "AuGeS", "space_group": "Amm2", "property": "Mössbauer parameters", "of": {"nucleus": "197Au"}, "method": {"name": "r²SCAN", "program": "dft", "known_error": "Those of linear gold(I) were 11 to 38% too small, and those of square-planar gold(III) up to 1.9 mm/s off, most of all where the measured one is near zero."}, "notes": ["Spin–orbit coupling is left out, which can move the gradients at and beside Au. In our tests it moved some heavy elements' by next to nothing, and Bi's in Bi₂Se₃ by over half."], "values": {"sites": {"Au": {"isomer_shift_mm_per_s": null, "quadrupole_splitting_mm_per_s": 2.64, "Vzz_1e21_V_per_m2": 24.9, "asymmetry": 0.03, "Vzz_axis": "along b"}}}, "structure": {"cell": {"a": 3.918, "b": 3.377, "c": 9.887}, "sites": [["Au", "2a", 0, 0, 0], ["Ge", "2b", 0.5, 0, 0.1534], ["S", "2b", 0.5, 0, 0.8153]], "relaxed_in": "r²SCAN", "starting_structure": "a calculated one from the Alexandria database"}, "ground_state": {"method": "r²SCAN", "program": "dft", "energy_above_hull_meV_per_atom": 92, "magnetic_order": "none"}, "notes_on_the_results": {"notes": ["The parameters are for atoms at rest. Velocities are for the γ ray of 77.3 keV. The splitting has the sign of eQVzz, for the ground level's tabulated quadrupole moment Q of +547 mb (Stone, IAEA, INDC(NDS)-0833, 2021).", "At Au the isomer shift comes out as +2.25 mm/s.", "By Löwdin's projections in the DFT code, Au's d orbitals hold 9.63 electrons, and dxy + dx²−y² − (dxz + dyz)/2 − dz² is −0.15, with z along the axis of Vzz. These counts move charge from anions to cations, so they compare only between sites with like neighbours, and to about 0.03 electron. A positive imbalance makes Vzz more positive, but uneven p orbitals, which aren't counted, often outweigh it.", "The isomer shift is against a source in Pt, from the density at the nucleus by a straight line that is fitted to the measured shifts of 12 sites. It misses those by nearly a fifth of their range, so the shift isn't given as a value."]}, "run_times": {"this_property": ["r²SCAN single point with electric field gradients (3 atoms, 15,360 k-points): 3.0 min on 4 vCPUs (Intel Xeon).", "r²SCAN single point with electric field gradients on a coarser k-mesh as a check (3 atoms, 6,048 k-points): 31 s on 4 vCPUs (Intel Xeon).", "r²SCAN single point (3 atoms, 3,300 k-points): 45 s on 4 vCPUs (Intel Xeon).", "Together these used 17 vCPU-minutes."]}}